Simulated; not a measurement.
{"step": "WCl4* → WCl3* + Cl*", "face": "W(110)", "about": "Part of a network of reactions for the thermal atomic layer deposition of W on itself. The slab was cut from the crystal at rev-vdW-DF2's lattice (a = 3.172 Å), and is 6.7 Å thick, with its lowest 50% of atoms held. In rev-vdW-DF2's tests of this slab with Cl, CO and an adatom, a finer k-mesh than the energies' moved an energy of adsorption by up to 0.04 eV (2.1%), a wider cell (where the site was the same) by 0.010 eV (0.5%), and more held layers by 0.02 eV (0.8%), where the percentages are of those energies' mean size.", "method": "Plane-wave PAW DFT in our DFT code. rev-vdW-DF2 made the structures and vibrations, from starts that learned potentials proposed, and r²SCAN+rVV10, optB88-vdW and RPBE are single points on those structures. optB88-vdW is close kin to rev-vdW-DF2, so their agreement shows little, and RPBE has no dispersion, so it binds large fragments too weakly. A star marks what is adsorbed. Each fragment is alone in its cell on a clean face, where a film that grows is crowded and rough. Energies are electronic, with no zero-point energy unless they say so. The slab is W64, with its lowest 32 atoms held, in a cell of 1.14 nm² by 25 Å, with a dipole correction. Its k-mesh is 3×3 for structures and 3×3 for energies, which are extrapolated from a Gaussian smearing of 0.2 eV. Each energy had a search for lower electronic states. rev-vdW-DF2's also tested for a magnet, and the other methods have spin only where it found one. Wavenumbers are with the slab held still, so by the reduced mass the stretch of a bond to one of its atoms is too low, by up to about half where that atom is much the lighter. Reactants and products are each at their lowest found, and apart, from runs that aren't among those timed here. Atoms count as bonded within 1.22 times the sum of their covalent radii plus 0.1 Å, and hollows of different stacking aren't told apart.", "search": "The learned potential PET-MAD began 18 scans and 40 guesses with the bonds half made, and refined the lowest, which it also tried at 24 other places. Another learned potential climbed from 32 copies of the lowest tops. DFT tried 3 of the lowest paths, and a lower one may exist. Moves between sites and conformers are taken to be faster than the step. One calculator jumped between all these structures, which is the likely cause of any warning on its trajectory's energy.", "known_errors": ["Against 15 barriers of small molecules on Ru, Rh, Ir and NiAl, derived from measurements (three are those of functionals that match molecular beams, one of them RPBE), the mean absolute error was 0.41 eV (46% of the mean size) in rev-vdW-DF2, 0.50 (55%) in r²SCAN+rVV10, 0.35 (39%) in optB88-vdW and 0.16 (18%) in RPBE. On average rev-vdW-DF2 put the 7 from the gas 0.56 eV (77%) too low, the 5 splittings on the surface 0.29 eV (31%) too low and the 3 recombinations 0.28 eV (22%) too high. In rev-vdW-DF2, 29 differences between them of over 0.2 eV (0.87 on average) were 58% off, and 86% had the right sign. So rev-vdW-DF2 missed our pass mark (0.2 eV and 25%, with differences under 50% off and 85% right in sign). RPBE met it. Trends between faces are barely tested. No measured case had a halogen, a precursor or a large ligand, or was on Mo or a silicide.", "In all 26 whole reactions that were checked against tabulated enthalpies (of metal halides, carbonyls and RuO₄), all four methods put the way from the gaseous precursor to the film too far uphill, by a mean 1.6 to 1.9 eV a molecule (47% to 57% of the mean size). Their spread doesn't show this error, and how it's shared among the steps is unknown.", "A random 162 steps were searched again on PET-MAD alone, about three times as hard and from another seed. In rev-vdW-DF2 its top was over 0.1 eV lower (about 14% of a typical barrier) in 24, and that much higher in 11. Only 10 of the lower ones were converged saddles that lead to the products, and those were at most 0.5 eV lower.", "As a test of the program alone, VASP made r²SCAN+rVV10 single points on the same structures for 1099 steps of smaller fragments without spin. Its barriers differed from our DFT code's by a mean 0.004 eV (0.6% of their mean size), and by at most 0.03."], "outcome": "The top is a saddle that was converged on DFT's forces, with a negative curvature along its mode. DFT relaxations from its two sides gave the structures before and after it. Those could stop at 0.05 eV/Å, so either may be a shelf and no true minimum.", "top_above_the_reactants_eV": {"rev-vdW-DF2": 0.02, "r²SCAN+rVV10": 0.0, "optB88-vdW": 0.03, "RPBE": 0.07, "range": "0.07 eV, of values near zero (0.03 eV without RPBE)"}, "reaction_energy_eV": {"rev-vdW-DF2": -0.52, "r²SCAN+rVV10": -0.58, "optB88-vdW": -0.53, "RPBE": -0.84, "range": "0.32 eV, 52% of their mean size (0.06 eV without RPBE)", "signs": "agree"}, "rates": {"about": "By transition-state theory, at kT/h over the highest in free energy of the top and the two sides, with no tunnelling, diffusion or count of equivalent paths. Where two fragments meet, a constant is per site, and is to be multiplied by both coverages. The adsorbate's atoms vibrate harmonically on a rigid slab, with imaginary modes and those under 50 cm⁻¹ raised to that, which understates the entropy of what is loosely bound.", "°C": [200, 300, 400], "forward": {"rev-vdW-DF2_zero_point_change_to_the_top_eV": -0.01, "rev-vdW-DF2_prefactor_over_the_top_at_300_°C_per_s": "4.4e+12", "log10_rate_constant_per_s": {"rev-vdW-DF2": [12.6, 12.6, 12.6], "r²SCAN+rVV10": [12.8, 12.8, 12.8], "optB88-vdW": [12.5, 12.5, 12.6], "RPBE": [12.1, 12.2, 12.3], "range": [0.7, 0.6, 0.5], "range_without_RPBE": [0.3, 0.3, 0.2]}}, "backward": {"rev-vdW-DF2_zero_point_change_to_the_top_eV": -0.02, "rev-vdW-DF2_prefactor_over_the_top_at_300_°C_per_s": "5.1e+12", "log10_rate_constant_per_s": {"rev-vdW-DF2": [7.1, 8.1, 8.8], "r²SCAN+rVV10": [6.7, 7.7, 8.5], "optB88-vdW": [6.9, 7.9, 8.7], "RPBE": [3.2, 4.9, 6.1], "range": [3.9, 3.2, 2.7], "range_without_RPBE": [0.4, 0.4, 0.3]}}}, "in_rev-vdW-DF2": {"apart": {"WCl4*": "W to 4 W; Cl to 1 W (×3); Cl to 2 W", "WCl3*": "W to 4 W; Cl to 1 W (×2)", "Cl*": "Cl to 3 W"}, "along_the_path": {"before": {"eV_against_the_top_on_the_structures_mesh": -0.02, "parting_W1–Cl3_Å": 2.61, "bonded": "W to 4 W; Cl to 1 W (×2); Cl to 2 W (×2)"}, "top": {"eV_against_the_top_on_the_structures_mesh": 0.0, "parting_W1–Cl3_Å": 2.79, "bonded": "W to 4 W; Cl to 1 W (×2); Cl to 2 W (×2)"}, "after": {"eV_against_the_top_on_the_structures_mesh": -1.46, "parting_W1–Cl3_Å": 4.98, "bonded": "W to 4 W; Cl to 1 W (×2); Cl to 3 W (×2)"}}, "at_the_top": {"bonds_to_the_slab_Å": {"W1–W(s)": [2.58, 2.58, 3.0, 3.01], "Cl2–W(s)": [2.58], "Cl3–W(s)": [2.56, 2.61], "Cl4–W(s)": [2.57], "Cl5–W(s)": [2.56, 2.63]}, "own_bonds_Å": {"W1–Cl2": 2.38, "W1–Cl3": 2.79, "W1–Cl4": 2.38, "W1–Cl5": 2.74}, "bader_charge_e": -1.52, "bader_charges_e": {"W1": 0.76, "Cl2": -0.57, "Cl3": -0.57, "Cl4": -0.57, "Cl5": -0.57}, "work_function_eV": {"clean": 5.02, "with_it": 4.7}, "d_band_centre_of_the_bonded_atoms_when_clean_eV": 0.0, "largest_move_of_a_slab_atom_Å": 0.09, "wavenumbers_cm-1": "79i 44 73 86 94 113 140 154 155 167 173 215 220 294 309", "structure_Å": "W1 0.00 0.00 2.03; Cl2 -1.72 1.54 2.63; Cl3 2.25 1.63 2.20; Cl4 1.73 -1.52 2.64; Cl5 -2.22 -1.60 2.23; W(s) -0.92 -1.34 0.03; W(s) -1.82 1.35 0.07; W(s) 1.84 -1.35 0.07; W(s) 0.93 1.34 0.03; W(s) 3.70 1.27 0.06; W(s) -3.68 -1.28 0.07"}}, "notes": ["Past the top further bonds part, to give WCl2* + 2 Cl*, so the path doesn't end at the equation's products, and any backward rate follows only from detailed balance."], "run_times": ["a search for a fragment's poses with the learned potential PET-MAD (69 atoms): 481 s on 16 vCPUs (Intel Xeon).", "a search for a step's saddles with the learned potential PET-MAD (69 atoms): 1,089 s on 16 vCPUs (Intel Xeon).", "rev-vdW-DF2 search for a saddle and its ends in our DFT code, with the learned potential PET-MAD choosing the steps (69 atoms): 1,486 s on 16 vCPUs (AMD EPYC).", "rev-vdW-DF2 relaxation of a slab in our DFT code (64 atoms): 78 s on 16 vCPUs (Intel Xeon).", "rev-vdW-DF2 single point on a slab in our DFT code, with a search for lower electronic states, 3 runs (64 to 69 atoms): 122 to 324 s each on 16 vCPUs (AMD EPYC, Intel Xeon).", "r²SCAN+rVV10 single point on a slab in our DFT code, with a search for lower electronic states, 2 runs (64 to 69 atoms): 151 to 166 s each on 16 vCPUs (AMD EPYC).", "optB88-vdW single point on a slab in our DFT code, with a search for lower electronic states, 2 runs (64 to 69 atoms): 45 to 69 s each on 16 vCPUs (AMD EPYC, Intel Xeon).", "RPBE single point on a slab in our DFT code, with a search for lower electronic states, 2 runs (64 to 69 atoms): 29 to 59 s each on 16 vCPUs (AMD EPYC).", "searches for saddles and their ends with a learned potential, and not DFT (69 atoms): 15 s on one shared H100.", "rev-vdW-DF2 force constants of an adsorbate by finite differences in our DFT code (69 atoms): 1,496 s on 16 vCPUs (Intel Xeon)."]}